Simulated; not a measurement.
{"material": "amorphous Ga₀.₇Al₀.₃O₀.₉₁N₀.₃₉ on GaN", "family": "amorphous insulators on GaN and silicon carbide", "design": {"channel": "GaN", "host": "Ga", "guest": "Al", "share": 0.3, "nitrogen": 0.3}, "what": "one periodic stack of amorphous Ga₀.₇Al₀.₃O₀.₉₁N₀.₃₉ and GaN(0001), with two interfaces", "formula": "Al18Ga162H18N146O60", "method": "Quenched from the melt with the learned potential PET-MAD, and partly relaxed in r²SCAN with the channel's inner planes held. The barriers use this stack's line-up, HSE06 edges for the channel, and dielectric-dependent PBE0 edges for the vibrating glass. The channel is two mirrored halves, whose backs are capped with hydrogen and face each other across a gap.", "check_against_measurements": {"summary": "Barriers for holes were compared with 18 photoemission values from three groups, mostly of simple oxides on GaN. A change of insulator within one group's values was 0.63 eV off, against 1.03 eV for predicting no change, but among the metal oxides alone it was hardly better than predicting no change. Barriers for electrons failed the same check (1.6 eV off, no better than no change), and oxynitrides, the interface's own dipole and the other properties are unchecked.", "properties": {"barrier for holes": {"bar": "missed, with an error in a change of 0.63 eV, where 0.5 was allowed and predicting no change gives 1.03", "least_change_taken_as_resolved": "0.65 eV"}}, "failed": {"barrier for electrons": "an error in a change of 1.63 eV, against a bar of 0.50 and 1.60 for predicting no change"}}, "known_limit": "Against 12 measured cases on GaN and SiC, ten of this method's conduction edges were within about 0.8 eV, as often high as low. MgO's was about 3 eV too low, and that of an oxide of Al and Ti 1.5 eV too high. So a change in the barrier for electrons between insulators was no better than predicting none.", "caveats": ["By our own rule, a cell is partly crystallised if its cations' strongest Bragg peak is over half a perfect crystal's. Glassy ones have 0.15 to 0.4 of it, and some lie between.", "The hybrid's gaps of these glasses can miss those of real films by about 2 eV either way. Silica's is 9.9 eV against a measured 8.9 (Afanas'ev and Stesmans, 2000), and MgO's barriers on GaN are 2.3 eV for holes and 0.1 for electrons, against a measured 1.2 and 2.8 (Supardan and colleagues, 2019)."], "against_photoemission": "This very pair wasn't compared. In the check's Ga₂O₃ on GaN, the insulator's conduction edge over the channel's valence edge is 0.38 eV below one group's measured value, and the barrier for holes is within 0.1 eV of one group's measured value. Nitrogen moves the valence edge, and this design may miss by another amount.", "quench_ps": 13.8, "partly_crystallised": false, "strongest_bragg_peak_of_the_cations": 0.255, "barriers_ev": {"electrons": 0.398, "holes": 0.478}, "r2scan_gap_at_one_k_point_ev": 0.153, "largest_force_left_ev_angstrom": 0.04, "structure_from_learned_potential": {"lattice_angstrom": [[9.567, 5.524, 0.0], [-9.567, 5.524, 0.0], [0.0, 0.0, 47.797]], "sites_fractional": [["Ga", 0.0015, 0.4992, 0.585], ["Ga", 0.1701, 0.8359, 0.5863], ["Ga", 0.0012, 0.0002, 0.5843], ["Ga", 0.1695, 0.3351, 0.5867], ["Ga", 0.3376, 0.666, 0.5862], ["Ga", 0.333, 0.1667, 0.5884], ["Ga", 0.5043, 0.5015, 0.5869], ["Ga", 0.6698, 0.8325, 0.5863], ["Ga", 0.5014, 0.0012, 0.5875], ["Ga", 0.6697, 0.3353, 0.5871], ["Ga", 0.8291, 0.6586, 0.5869], ["Ga", 0.837, 0.1651, 0.5876], ["N", 0.1706, 0.6688, 0.5737], ["N", 0.3355, 0.0028, 0.574], ["N", 0.1702, 0.1683, 0.5732], ["N", 0.3374, 0.5004, 0.5736], ["N", 0.5024, 0.8349, 0.5746], ["N", 0.5005, 0.3332, 0.5747], ["N", 0.6657, 0.6659, 0.5727], ["N", 0.8336, 0.9991, 0.5729], ["N", 0.669, 0.1663, 0.5742], ["N", 0.8354, 0.4966, 0.5727], ["N", 0.999, 0.8289, 0.5747], ["N", 0.0022, 0.3323, 0.5732], ["Ga", 0.1673, 0.667, 0.5324], ["Ga", 0.3341, 0.001, 0.5328], ["Ga", 0.1679, 0.1675, 0.5324], ["Ga", 0.3339, 0.4998, 0.5325], ["Ga", 0.5006, 0.8339, 0.5329], ["Ga", 0.4999, 0.3332, 0.5331], ["Ga", 0.6662, 0.6664, 0.5323], ["Ga", 0.8329, 0.0003, 0.5322], ["Ga", 0.6673, 0.1668, 0.5331], ["Ga", 0.8332, 0.4992, 0.5322], ["Ga", 0.9995, 0.832, 0.5327], ["Ga", 1.0, 0.3325, 0.5325], ["N", 0.0, 0.5, 0.5193], ["N", 0.1667, 0.8333, 0.5193], ["N", 0.0, 0.0, 0.5193], ["N", 0.1667, 0.3333, 0.5193], ["N", 0.3333, 0.6667, 0.5193], ["N", 0.3333, 0.1667, 0.5193], ["N", 0.5, 0.5, 0.5193], ["N", 0.6667, 0.8333, 0.5193], ["N", 0.5, 0.0, 0.5193], ["N", 0.6667, 0.3333, 0.5193], ["N", 0.8333, 0.6667, 0.5193], ["N", 0.8333, 0.1667, 0.5193], ["Ga", 0.0, 0.5, 0.4783], ["Ga", 0.1667, 0.8333, 0.4783], ["Ga", 0.0, 0.0, 0.4783], ["Ga", 0.1667, 0.3333, 0.4783], ["Ga", 0.3333, 0.6667, 0.4783], ["Ga", 0.3333, 0.1667, 0.4783], ["Ga", 0.5, 0.5, 0.4783], ["Ga", 0.6667, 0.8333, 0.4783], ["Ga", 0.5, 0.0, 0.4783], ["Ga", 0.6667, 0.3333, 0.4783], ["Ga", 0.8333, 0.6667, 0.4783], ["Ga", 0.8333, 0.1667, 0.4783], ["N", 0.1667, 0.6667, 0.4649], ["N", 0.3333, 1.0, 0.4649], ["N", 0.1667, 0.1667, 0.4649], ["N", 0.3333, 0.5, 0.4649], ["N", 0.5, 0.8333, 0.4649], ["N", 0.5, 0.3333, 0.4649], ["N", 0.6667, 0.6667, 0.4649], ["N", 0.8333, 1.0, 0.4649], ["N", 0.6667, 0.1667, 0.4649], ["N", 0.8333, 0.5, 0.4649], ["N", 0.0, 0.8333, 0.4649], ["N", 1.0, 0.3333, 0.4649], ["Ga", 0.1667, 0.6667, 0.424], ["Ga", 0.3333, 1.0, 0.424], ["Ga", 0.1667, 0.1667, 0.424], ["Ga", 0.3333, 0.5, 0.424], ["Ga", 0.5, 0.8333, 0.424], ["Ga", 0.5, 0.3333, 0.424], ["Ga", 0.6667, 0.6667, 0.424], ["Ga", 0.8333, 1.0, 0.424], ["Ga", 0.6667, 0.1667, 0.424], ["Ga", 0.8333, 0.5, 0.424], ["Ga", 0.0, 0.8333, 0.424], ["Ga", 1.0, 0.3333, 0.424], ["N", 0.0, 0.5, 0.4106], ["N", 0.1667, 0.8333, 0.4106], ["N", 0.0, 0.0, 0.4106], ["N", 0.1667, 0.3333, 0.4106], ["N", 0.3333, 0.6667, 0.4106], ["N", 0.3333, 0.1667, 0.4106], ["N", 0.5, 0.5, 0.4106], ["N", 0.6667, 0.8333, 0.4106], ["N", 0.5, 0.0, 0.4106], ["N", 0.6667, 0.3333, 0.4106], ["N", 0.8333, 0.6667, 0.4106], ["N", 0.8333, 0.1667, 0.4106], ["Ga", 0.0, 0.5, 0.3697], ["Ga", 0.1667, 0.8333, 0.3697], ["Ga", 0.0, 0.0, 0.3697], ["Ga", 0.1667, 0.3333, 0.3697], ["Ga", 0.3333, 0.6667, 0.3697], ["Ga", 0.3333, 0.1667, 0.3697], ["Ga", 0.5, 0.5, 0.3697], ["Ga", 0.6667, 0.8333, 0.3697], ["Ga", 0.5, 0.0, 0.3697], ["Ga", 0.6667, 0.3333, 0.3697], ["Ga", 0.8333, 0.6667, 0.3697], ["Ga", 0.8333, 0.1667, 0.3697], ["N", 0.1667, 0.6667, 0.3563], ["N", 0.3333, 1.0, 0.3563], ["N", 0.1667, 0.1667, 0.3563], ["N", 0.3333, 0.5, 0.3563], ["N", 0.5, 0.8333, 0.3563], ["N", 0.5, 0.3333, 0.3563], ["N", 0.6667, 0.6667, 0.3563], ["N", 0.8333, 1.0, 0.3563], ["N", 0.6667, 0.1667, 0.3563], ["N", 0.8333, 0.5, 0.3563], ["N", 0.0, 0.8333, 0.3563], ["N", 1.0, 0.3333, 0.3563], ["H", 0.3333, 1.0, 0.3349], ["H", 0.1667, 0.1667, 0.3349], ["H", 0.3333, 0.5, 0.3349], ["H", 0.5, 0.8333, 0.3349], ["H", 0.6667, 0.6667, 0.3349], ["H", 0.6667, 0.1667, 0.3349], ["H", 0.8333, 0.5, 0.3349], ["H", 0.0, 0.8333, 0.3349], ["H", 1.0, 0.3333, 0.3349], ["Ga", 0.0004, 0.5029, 0.9997], ["Ga", 0.1696, 0.8386, 0.9985], ["Ga", 0.9951, 0.9947, 0.0014], ["Ga", 0.1655, 0.33, 0.0004], ["Ga", 0.3287, 0.6616, 0.0032], ["Ga", 0.3365, 0.163, 0.0001], ["Ga", 0.5009, 0.4958, 0.0018], ["Ga", 0.664, 0.8283, 0.0047], ["Ga", 0.5037, 0.998, 0.0003], ["Ga", 0.6655, 0.3302, 0.0019], ["Ga", 0.8339, 0.6661, 0.9997], ["Ga", 0.8375, 0.1659, 0.001], ["N", 0.1651, 0.6698, 0.013], ["N", 0.3362, 0.9969, 0.0133], ["N", 0.1665, 0.1627, 0.012], ["N", 0.3329, 0.4944, 0.0138], ["N", 0.4964, 0.83, 0.0141], ["N", 0.4983, 0.3299, 0.0142], ["N", 0.6675, 0.6616, 0.0146], ["N", 0.8315, 0.9975, 0.0149], ["N", 0.67, 0.1655, 0.0135], ["N", 0.8333, 0.4993, 0.0128], ["N", 0.0005, 0.831, 0.013], ["N", 0.0017, 0.3364, 0.013], ["Ga", 0.1659, 0.6676, 0.0544], ["Ga", 0.3334, 0.999, 0.0544], ["Ga", 0.1671, 0.1664, 0.0542], ["Ga", 0.3333, 0.4987, 0.055], ["Ga", 0.4992, 0.8336, 0.0553], ["Ga", 0.4995, 0.3327, 0.055], ["Ga", 0.6672, 0.6654, 0.0553], ["Ga", 0.8338, 0.0004, 0.0555], ["Ga", 0.6672, 0.1664, 0.0546], ["Ga", 0.8337, 0.5003, 0.0544], ["Ga", 0.0003, 0.8327, 0.0544], ["Ga", 0.0003, 0.3342, 0.0544], ["N", 0.0, 0.5, 0.0677], ["N", 0.1667, 0.8333, 0.0677], ["N", 0.0, 0.0, 0.0677], ["N", 0.1667, 0.3333, 0.0677], ["N", 0.3333, 0.6667, 0.0677], ["N", 0.3333, 0.1667, 0.0677], ["N", 0.5, 0.5, 0.0677], ["N", 0.6667, 0.8333, 0.0677], ["N", 0.5, 0.0, 0.0677], ["N", 0.6667, 0.3333, 0.0677], ["N", 0.8333, 0.6667, 0.0677], ["N", 0.8333, 0.1667, 0.0677], ["Ga", 0.0, 0.5, 0.1087], ["Ga", 0.1667, 0.8333, 0.1087], ["Ga", 0.0, 0.0, 0.1087], ["Ga", 0.1667, 0.3333, 0.1087], ["Ga", 0.3333, 0.6667, 0.1087], ["Ga", 0.3333, 0.1667, 0.1087], ["Ga", 0.5, 0.5, 0.1087], ["Ga", 0.6667, 0.8333, 0.1087], ["Ga", 0.5, 0.0, 0.1087], ["Ga", 0.6667, 0.3333, 0.1087], ["Ga", 0.8333, 0.6667, 0.1087], ["Ga", 0.8333, 0.1667, 0.1087], ["N", 0.1667, 0.6667, 0.1221], ["N", 0.3333, 1.0, 0.1221], ["N", 0.1667, 0.1667, 0.1221], ["N", 0.3333, 0.5, 0.1221], ["N", 0.5, 0.8333, 0.1221], ["N", 0.5, 0.3333, 0.1221], ["N", 0.6667, 0.6667, 0.1221], ["N", 0.8333, 1.0, 0.1221], ["N", 0.6667, 0.1667, 0.1221], ["N", 0.8333, 0.5, 0.1221], ["N", 0.0, 0.8333, 0.1221], ["N", 1.0, 0.3333, 0.1221], ["Ga", 0.1667, 0.6667, 0.163], ["Ga", 0.3333, 1.0, 0.163], ["Ga", 0.1667, 0.1667, 0.163], ["Ga", 0.3333, 0.5, 0.163], ["Ga", 0.5, 0.8333, 0.163], ["Ga", 0.5, 0.3333, 0.163], ["Ga", 0.6667, 0.6667, 0.163], ["Ga", 0.8333, 1.0, 0.163], ["Ga", 0.6667, 0.1667, 0.163], ["Ga", 0.8333, 0.5, 0.163], ["Ga", 0.0, 0.8333, 0.163], ["Ga", 1.0, 0.3333, 0.163], ["N", 0.0, 0.5, 0.1764], ["N", 0.1667, 0.8333, 0.1764], ["N", 0.0, 0.0, 0.1764], ["N", 0.1667, 0.3333, 0.1764], ["N", 0.3333, 0.6667, 0.1764], ["N", 0.3333, 0.1667, 0.1764], ["N", 0.5, 0.5, 0.1764], ["N", 0.6667, 0.8333, 0.1764], ["N", 0.5, 0.0, 0.1764], ["N", 0.6667, 0.3333, 0.1764], ["N", 0.8333, 0.6667, 0.1764], ["N", 0.8333, 0.1667, 0.1764], ["Ga", 0.0, 0.5, 0.2174], ["Ga", 0.1667, 0.8333, 0.2174], ["Ga", 0.0, 0.0, 0.2174], ["Ga", 0.1667, 0.3333, 0.2174], ["Ga", 0.3333, 0.6667, 0.2174], ["Ga", 0.3333, 0.1667, 0.2174], ["Ga", 0.5, 0.5, 0.2174], ["Ga", 0.6667, 0.8333, 0.2174], ["Ga", 0.5, 0.0, 0.2174], ["Ga", 0.6667, 0.3333, 0.2174], ["Ga", 0.8333, 0.6667, 0.2174], ["Ga", 0.8333, 0.1667, 0.2174], ["N", 0.1667, 0.6667, 0.2307], ["N", 0.3333, 1.0, 0.2307], ["N", 0.1667, 0.1667, 0.2307], ["N", 0.3333, 0.5, 0.2307], ["N", 0.5, 0.8333, 0.2307], ["N", 0.5, 0.3333, 0.2307], ["N", 0.6667, 0.6667, 0.2307], ["N", 0.8333, 1.0, 0.2307], ["N", 0.6667, 0.1667, 0.2307], ["N", 0.8333, 0.5, 0.2307], ["N", 0.0, 0.8333, 0.2307], ["N", 1.0, 0.3333, 0.2307], ["H", 0.3333, 1.0, 0.2521], ["H", 0.1667, 0.1667, 0.2521], ["H", 0.3333, 0.5, 0.2521], ["H", 0.5, 0.8333, 0.2521], ["H", 0.6667, 0.6667, 0.2521], ["H", 0.6667, 0.1667, 0.2521], ["H", 0.8333, 0.5, 0.2521], ["H", 0.0, 0.8333, 0.2521], ["H", 1.0, 0.3333, 0.2521], ["Ga", 0.5198, 0.0103, 0.6957], ["O", 0.7498, 0.9347, 0.9209], ["O", 0.7655, 0.5662, 0.8621], ["N", 0.8702, 0.553, 0.6936], ["N", 0.957, 0.1933, 0.7205], ["Ga", 0.6992, 0.0476, 0.9416], ["Ga", 0.7743, 0.1801, 0.7445], ["O", 0.1273, 0.083, 0.9183], ["N", 0.2784, 0.2955, 0.7925], ["N", 0.3204, 0.4892, 0.6852], ["O", 0.931, 0.7971, 0.798], ["Ga", 0.3505, 0.1669, 0.6978], ["N", 0.4094, 0.2537, 0.8511], ["Al", 0.8114, 0.0538, 0.7992], ["O", 0.0248, 0.5359, 0.9598], ["O", 0.7475, 0.9211, 0.773], ["Ga", 0.4848, 0.6537, 0.9503], ["N", 0.1701, 0.3363, 0.6274], ["O", 0.4897, 0.4926, 0.6294], ["Ga", 0.3328, 0.3623, 0.8595], ["O", 0.9684, 0.1766, 0.9063], ["N", 0.6481, 0.0091, 0.7236], ["N", 0.2272, 0.2056, 0.7194], ["Al", 0.6252, 0.5261, 0.8861], ["Al", 0.2934, 0.9169, 0.8283], ["N", 0.0189, 0.5804, 0.7794], ["Ga", 0.1332, 0.3136, 0.6967], ["O", 0.6373, 0.6503, 0.6835], ["O", 0.9659, 0.9819, 0.9622], ["O", 0.32, 0.6274, 0.9645], ["O", 0.2674, 0.5721, 0.7884], ["O", 0.5419, 0.7814, 0.8671], ["Ga", 0.5789, 0.8723, 0.7527], ["Ga", 0.092, 0.5971, 0.888], ["O", 0.4602, 0.8059, 0.6902], ["Al", 0.3235, 0.2669, 0.7533], ["Ga", 0.9908, 0.9322, 0.8303], ["Al", 0.6656, 0.4906, 0.9478], ["Ga", 0.904, 0.7411, 0.8824], ["O", 0.8738, 0.2152, 0.7792], ["Ga", 0.3371, 0.0012, 0.6446], ["Al", 0.3716, 0.4973, 0.7976], ["Ga", 0.6749, 0.163, 0.6401], ["O", 0.677, 0.1834, 0.9237], ["O", 0.2392, 0.6307, 0.8625], ["N", 0.5172, 0.3382, 0.6826], ["O", 0.0112, 0.3806, 0.6781], ["O", 0.0264, 0.51, 0.6242], ["Ga", 0.8551, 0.7148, 0.6923], ["Al", 0.3678, 0.6196, 0.8854], ["N", 0.1754, 0.9889, 0.8186], ["Ga", 0.0179, 0.1536, 0.9426], ["O", 0.9646, 0.0765, 0.8149], ["Ga", 0.4807, 0.4747, 0.6997], ["Ga", 0.005, 0.6878, 0.9426], ["Ga", 0.5415, 0.9289, 0.8487], ["N", 0.3555, 0.0114, 0.6845], ["O", 0.6391, 0.3033, 0.6259], ["N", 0.8407, 0.1657, 0.628], ["Ga", 0.8168, 0.1364, 0.693], ["Ga", 0.5902, 0.5926, 0.7563], ["O", 0.2022, 0.8327, 0.6257], ["N", 0.7565, 0.3566, 0.8101], ["O", 0.5366, 0.0207, 0.9614], ["O", 0.1665, 0.5879, 0.7212], ["Al", 0.1558, 0.1684, 0.6395], ["N", 0.6995, 0.4272, 0.7915], ["Ga", 0.6024, 0.3207, 0.7572], ["Ga", 0.3296, 0.1791, 0.8162], ["O", 0.4061, 0.1043, 0.9135], ["Ga", 0.6299, 0.1573, 0.8083], ["Ga", 0.7842, 0.4123, 0.8484], ["Al", 0.6436, 0.8038, 0.8967], ["Al", 0.4081, 0.008, 0.7691], ["Al", 0.1028, 0.9167, 0.7831], ["O", 0.6416, 0.3338, 0.9631], ["O", 0.0407, 0.997, 0.7595], ["O", 0.8747, 0.8096, 0.6593], ["Al", 0.2232, 0.5798, 0.8258], ["O", 0.6471, 0.2587, 0.8695], ["O", 0.5787, 0.7262, 0.7332], ["N", 0.9464, 0.9145, 0.8682], ["N", 0.0274, 0.7094, 0.904], ["O", 0.8569, 0.1518, 0.9625], ["N", 0.3209, 0.1621, 0.6304], ["Al", 0.2196, 0.7045, 0.7765], ["O", 0.1444, 0.3244, 0.9607], ["O", 0.416, 0.8463, 0.7666], ["O", 0.3225, 0.6474, 0.6261], ["O", 0.6928, 0.8234, 0.6249], ["N", 0.9241, 0.4175, 0.8774], ["O", 0.783, 0.6623, 0.7537], ["N", 0.1321, 0.2491, 0.8618], ["Al", 0.2988, 0.6492, 0.6956], ["Ga", 0.4493, 0.1353, 0.8733], ["Ga", 0.7595, 0.3309, 0.9005], ["O", 0.0617, 0.3997, 0.822], ["O", 0.1572, 0.8553, 0.9581], ["O", 0.7624, 0.5839, 0.6212], ["Ga", 0.6332, 0.8158, 0.6976], ["O", 0.2188, 0.8744, 0.7679], ["O", 0.176, 0.6603, 0.672], ["Ga", 0.8549, 0.8521, 0.7565], ["O", 0.4808, 0.7125, 0.9155], ["Ga", 0.8638, 0.6028, 0.7811], ["N", 0.8272, 0.6643, 0.9579], ["O", 0.3635, 0.1465, 0.9623], ["Ga", 0.71, 0.3668, 0.6934], ["O", 0.646, 0.8056, 0.9658], ["O", 0.2446, 0.7504, 0.8153], ["O", 0.8869, 0.8715, 0.7163], ["O", 0.4529, 0.5044, 0.8845], ["O", 0.5227, 0.5122, 0.9608], ["O", 0.5423, 0.6116, 0.7905], ["Ga", 0.159, 0.4908, 0.9451], ["O", 0.7226, 0.6992, 0.9024], ["O", 0.5004, 0.0124, 0.6274], ["N", 0.6858, 0.1876, 0.6793], ["Ga", 0.0504, 0.3399, 0.8834], ["Ga", 0.0013, 0.3377, 0.6396], ["Ga", 0.0317, 0.0656, 0.7214], ["N", 0.1846, 0.5027, 0.9069], ["Ga", 0.8541, 0.9664, 0.6443], ["O", 0.0136, 0.0255, 0.6228], ["Al", 0.0333, 0.5438, 0.695], ["O", 0.6601, 0.4338, 0.9129], ["O", 0.7542, 0.966, 0.675], ["N", 0.4951, 0.4194, 0.7395], ["O", 0.4266, 0.0684, 0.8064], ["N", 0.3971, 0.956, 0.8603], ["Al", 0.5236, 0.1652, 0.9438], ["Al", 0.0452, 0.087, 0.8857], ["Ga", 0.4975, 0.3252, 0.6424], ["Ga", 0.113, 0.2601, 0.8197], ["Ga", 0.2386, 0.0245, 0.935], ["Al", 0.176, 0.6669, 0.6362], ["O", 0.0815, 0.1532, 0.6726], ["O", 0.4042, 0.16, 0.7554], ["O", 0.3351, 0.4984, 0.8341], ["O", 0.6055, 0.13, 0.7696], ["Ga", 0.7015, 0.6744, 0.6426], ["N", 0.6802, 0.0362, 0.8243], ["Ga", 0.9455, 0.4008, 0.7929], ["Ga", 0.8071, 0.8267, 0.9469], ["Ga", 0.3266, 0.4946, 0.6439], ["O", 0.729, 0.3187, 0.7316]]}, "structure_after_r2scan": {"lattice_angstrom": [[9.567, 5.524, 0.0], [-9.567, 5.524, 0.0], [0.0, 0.0, 47.797]], "sites_fractional": [["Ga", 0.0019, 0.5005, 0.5849], ["Ga", 0.1697, 0.8362, 0.5862], ["Ga", 0.9994, 0.9998, 0.5841], ["Ga", 0.1688, 0.336, 0.5865], ["Ga", 0.338, 0.6668, 0.5862], ["Ga", 0.3323, 0.1669, 0.5883], ["Ga", 0.5035, 0.5014, 0.5873], ["Ga", 0.6737, 0.8344, 0.588], ["Ga", 0.5006, 0.0016, 0.5877], ["Ga", 0.668, 0.335, 0.5871], ["Ga", 0.8289, 0.6588, 0.5869], ["Ga", 0.8363, 0.1676, 0.5874], ["N", 0.1714, 0.6699, 0.5733], ["N", 0.335, 0.003, 0.5738], ["N", 0.1695, 0.1686, 0.573], ["N", 0.3376, 0.5012, 0.5735], ["N", 0.5047, 0.8357, 0.5752], ["N", 0.4996, 0.3336, 0.5744], ["N", 0.6654, 0.6664, 0.5731], ["N", 0.8332, 0.0007, 0.5728], ["N", 0.667, 0.1666, 0.5738], ["N", 0.8346, 0.4965, 0.5727], ["N", 0.9987, 0.8291, 0.5743], ["N", 0.0027, 0.3342, 0.5728], ["Ga", 0.1674, 0.6671, 0.5324], ["Ga", 0.3341, 0.0012, 0.5328], ["Ga", 0.1679, 0.1676, 0.5324], ["Ga", 0.3341, 0.5, 0.5326], ["Ga", 0.5014, 0.8342, 0.5333], ["Ga", 0.4998, 0.3334, 0.5331], ["Ga", 0.6661, 0.6667, 0.5326], ["Ga", 0.8325, 0.0002, 0.5324], ["Ga", 0.6669, 0.1668, 0.5331], ["Ga", 0.833, 0.4991, 0.5323], ["Ga", 0.9995, 0.832, 0.5328], ["Ga", 0.0, 0.3328, 0.5324], ["N", 0.0, 0.5, 0.5193], ["N", 0.1667, 0.8333, 0.5193], ["N", 0.0, 0.0, 0.5193], ["N", 0.1667, 0.3333, 0.5193], ["N", 0.3333, 0.6667, 0.5193], ["N", 0.3333, 0.1667, 0.5193], ["N", 0.5, 0.5, 0.5193], ["N", 0.6667, 0.8333, 0.5193], ["N", 0.5, 0.0, 0.5193], ["N", 0.6667, 0.3333, 0.5193], ["N", 0.8333, 0.6667, 0.5193], ["N", 0.8333, 0.1667, 0.5193], ["Ga", 0.0, 0.5, 0.4783], ["Ga", 0.1667, 0.8333, 0.4783], ["Ga", 0.0, 0.0, 0.4783], ["Ga", 0.1667, 0.3333, 0.4783], ["Ga", 0.3333, 0.6667, 0.4783], ["Ga", 0.3333, 0.1667, 0.4783], ["Ga", 0.5, 0.5, 0.4783], ["Ga", 0.6667, 0.8333, 0.4783], ["Ga", 0.5, 0.0, 0.4783], ["Ga", 0.6667, 0.3333, 0.4783], ["Ga", 0.8333, 0.6667, 0.4783], ["Ga", 0.8333, 0.1667, 0.4783], ["N", 0.1667, 0.6667, 0.4649], ["N", 0.3333, 1.0, 0.4649], ["N", 0.1667, 0.1667, 0.4649], ["N", 0.3333, 0.5, 0.4649], ["N", 0.5, 0.8333, 0.4649], ["N", 0.5, 0.3333, 0.4649], ["N", 0.6667, 0.6667, 0.4649], ["N", 0.8333, 1.0, 0.4649], ["N", 0.6667, 0.1667, 0.4649], ["N", 0.8333, 0.5, 0.4649], ["N", 0.0, 0.8333, 0.4649], ["N", 1.0, 0.3333, 0.4649], ["Ga", 0.1667, 0.6667, 0.424], ["Ga", 0.3333, 1.0, 0.424], ["Ga", 0.1667, 0.1667, 0.424], ["Ga", 0.3333, 0.5, 0.424], ["Ga", 0.5, 0.8333, 0.424], ["Ga", 0.5, 0.3333, 0.424], ["Ga", 0.6667, 0.6667, 0.424], ["Ga", 0.8333, 1.0, 0.424], ["Ga", 0.6667, 0.1667, 0.424], ["Ga", 0.8333, 0.5, 0.424], ["Ga", 0.0, 0.8333, 0.424], ["Ga", 1.0, 0.3333, 0.424], ["N", 0.0, 0.5, 0.4106], ["N", 0.1667, 0.8333, 0.4106], ["N", 0.0, 0.0, 0.4106], ["N", 0.1667, 0.3333, 0.4106], ["N", 0.3333, 0.6667, 0.4106], ["N", 0.3333, 0.1667, 0.4106], ["N", 0.5, 0.5, 0.4106], ["N", 0.6667, 0.8333, 0.4106], ["N", 0.5, 0.0, 0.4106], ["N", 0.6667, 0.3333, 0.4106], ["N", 0.8333, 0.6667, 0.4106], ["N", 0.8333, 0.1667, 0.4106], ["Ga", 0.0, 0.5, 0.3697], ["Ga", 0.1667, 0.8333, 0.3697], ["Ga", 0.0, 0.0, 0.3697], ["Ga", 0.1667, 0.3333, 0.3697], ["Ga", 0.3333, 0.6667, 0.3697], ["Ga", 0.3333, 0.1667, 0.3697], ["Ga", 0.5, 0.5, 0.3697], ["Ga", 0.6667, 0.8333, 0.3697], ["Ga", 0.5, 0.0, 0.3697], ["Ga", 0.6667, 0.3333, 0.3697], ["Ga", 0.8333, 0.6667, 0.3697], ["Ga", 0.8333, 0.1667, 0.3697], ["N", 0.1667, 0.6667, 0.3563], ["N", 0.3333, 1.0, 0.3563], ["N", 0.1667, 0.1667, 0.3563], ["N", 0.3333, 0.5, 0.3563], ["N", 0.5, 0.8333, 0.3563], ["N", 0.5, 0.3333, 0.3563], ["N", 0.6667, 0.6667, 0.3563], ["N", 0.8333, 1.0, 0.3563], ["N", 0.6667, 0.1667, 0.3563], ["N", 0.8333, 0.5, 0.3563], ["N", 0.0, 0.8333, 0.3563], ["N", 1.0, 0.3333, 0.3563], ["H", 0.3333, 1.0, 0.3349], ["H", 0.1667, 0.1667, 0.3349], ["H", 0.3333, 0.5, 0.3349], ["H", 0.5, 0.8333, 0.3349], ["H", 0.6667, 0.6667, 0.3349], ["H", 0.6667, 0.1667, 0.3349], ["H", 0.8333, 0.5, 0.3349], ["H", 0.0, 0.8333, 0.3349], ["H", 1.0, 0.3333, 0.3349], ["Ga", 0.9987, 0.5041, 0.999], ["Ga", 0.1676, 0.84, 0.9978], ["Ga", 0.9946, 0.9973, 0.0009], ["Ga", 0.1647, 0.3324, 0.9997], ["Ga", 0.3271, 0.6639, 0.0026], ["Ga", 0.3344, 0.165, 0.9996], ["Ga", 0.4995, 0.4982, 0.0011], ["Ga", 0.6636, 0.8312, 0.004], ["Ga", 0.5015, 0.0, 0.9996], ["Ga", 0.6637, 0.3318, 0.001], ["Ga", 0.832, 0.6672, 0.999], ["Ga", 0.8355, 0.1677, 0.0005], ["N", 0.1635, 0.6712, 0.0128], ["N", 0.3342, 0.9986, 0.013], ["N", 0.1656, 0.1652, 0.012], ["N", 0.3319, 0.4968, 0.0136], ["N", 0.4954, 0.8321, 0.0138], ["N", 0.4968, 0.3319, 0.0139], ["N", 0.6661, 0.6639, 0.0144], ["N", 0.8307, 0.9998, 0.0147], ["N", 0.668, 0.1673, 0.0132], ["N", 0.8317, 0.4999, 0.0126], ["N", 0.999, 0.8327, 0.0128], ["N", 0.0006, 0.3377, 0.0128], ["Ga", 0.1655, 0.6678, 0.0541], ["Ga", 0.3331, 0.9991, 0.054], ["Ga", 0.167, 0.1667, 0.0539], ["Ga", 0.3332, 0.4989, 0.0547], ["Ga", 0.4991, 0.8338, 0.0549], ["Ga", 0.4993, 0.3329, 0.0547], ["Ga", 0.6672, 0.6657, 0.055], ["Ga", 0.8336, 0.0006, 0.0552], ["Ga", 0.667, 0.1667, 0.0543], ["Ga", 0.8335, 0.5003, 0.054], ["Ga", 0.0, 0.8328, 0.054], ["Ga", 0.0001, 0.3344, 0.0541], ["N", 0.0, 0.5, 0.0677], ["N", 0.1667, 0.8333, 0.0677], ["N", 0.0, 0.0, 0.0677], ["N", 0.1667, 0.3333, 0.0677], ["N", 0.3333, 0.6667, 0.0677], ["N", 0.3333, 0.1667, 0.0677], ["N", 0.5, 0.5, 0.0677], ["N", 0.6667, 0.8333, 0.0677], ["N", 0.5, 0.0, 0.0677], ["N", 0.6667, 0.3333, 0.0677], ["N", 0.8333, 0.6667, 0.0677], ["N", 0.8333, 0.1667, 0.0677], ["Ga", 0.0, 0.5, 0.1087], ["Ga", 0.1667, 0.8333, 0.1087], ["Ga", 0.0, 0.0, 0.1087], ["Ga", 0.1667, 0.3333, 0.1087], ["Ga", 0.3333, 0.6667, 0.1087], ["Ga", 0.3333, 0.1667, 0.1087], ["Ga", 0.5, 0.5, 0.1087], ["Ga", 0.6667, 0.8333, 0.1087], ["Ga", 0.5, 0.0, 0.1087], ["Ga", 0.6667, 0.3333, 0.1087], ["Ga", 0.8333, 0.6667, 0.1087], ["Ga", 0.8333, 0.1667, 0.1087], ["N", 0.1667, 0.6667, 0.1221], ["N", 0.3333, 1.0, 0.1221], ["N", 0.1667, 0.1667, 0.1221], ["N", 0.3333, 0.5, 0.1221], ["N", 0.5, 0.8333, 0.1221], ["N", 0.5, 0.3333, 0.1221], ["N", 0.6667, 0.6667, 0.1221], ["N", 0.8333, 1.0, 0.1221], ["N", 0.6667, 0.1667, 0.1221], ["N", 0.8333, 0.5, 0.1221], ["N", 0.0, 0.8333, 0.1221], ["N", 1.0, 0.3333, 0.1221], ["Ga", 0.1667, 0.6667, 0.163], ["Ga", 0.3333, 1.0, 0.163], ["Ga", 0.1667, 0.1667, 0.163], ["Ga", 0.3333, 0.5, 0.163], ["Ga", 0.5, 0.8333, 0.163], ["Ga", 0.5, 0.3333, 0.163], ["Ga", 0.6667, 0.6667, 0.163], ["Ga", 0.8333, 1.0, 0.163], ["Ga", 0.6667, 0.1667, 0.163], ["Ga", 0.8333, 0.5, 0.163], ["Ga", 0.0, 0.8333, 0.163], ["Ga", 1.0, 0.3333, 0.163], ["N", 0.0, 0.5, 0.1764], ["N", 0.1667, 0.8333, 0.1764], ["N", 0.0, 0.0, 0.1764], ["N", 0.1667, 0.3333, 0.1764], ["N", 0.3333, 0.6667, 0.1764], ["N", 0.3333, 0.1667, 0.1764], ["N", 0.5, 0.5, 0.1764], ["N", 0.6667, 0.8333, 0.1764], ["N", 0.5, 0.0, 0.1764], ["N", 0.6667, 0.3333, 0.1764], ["N", 0.8333, 0.6667, 0.1764], ["N", 0.8333, 0.1667, 0.1764], ["Ga", 0.0, 0.5, 0.2174], ["Ga", 0.1667, 0.8333, 0.2174], ["Ga", 0.0, 0.0, 0.2174], ["Ga", 0.1667, 0.3333, 0.2174], ["Ga", 0.3333, 0.6667, 0.2174], ["Ga", 0.3333, 0.1667, 0.2174], ["Ga", 0.5, 0.5, 0.2174], ["Ga", 0.6667, 0.8333, 0.2174], ["Ga", 0.5, 0.0, 0.2174], ["Ga", 0.6667, 0.3333, 0.2174], ["Ga", 0.8333, 0.6667, 0.2174], ["Ga", 0.8333, 0.1667, 0.2174], ["N", 0.1667, 0.6667, 0.2307], ["N", 0.3333, 1.0, 0.2307], ["N", 0.1667, 0.1667, 0.2307], ["N", 0.3333, 0.5, 0.2307], ["N", 0.5, 0.8333, 0.2307], ["N", 0.5, 0.3333, 0.2307], ["N", 0.6667, 0.6667, 0.2307], ["N", 0.8333, 1.0, 0.2307], ["N", 0.6667, 0.1667, 0.2307], ["N", 0.8333, 0.5, 0.2307], ["N", 0.0, 0.8333, 0.2307], ["N", 1.0, 0.3333, 0.2307], ["H", 0.3333, 1.0, 0.2521], ["H", 0.1667, 0.1667, 0.2521], ["H", 0.3333, 0.5, 0.2521], ["H", 0.5, 0.8333, 0.2521], ["H", 0.6667, 0.6667, 0.2521], ["H", 0.6667, 0.1667, 0.2521], ["H", 0.8333, 0.5, 0.2521], ["H", 0.0, 0.8333, 0.2521], ["H", 1.0, 0.3333, 0.2521], ["Ga", 0.5106, 0.0057, 0.6955], ["O", 0.7413, 0.9424, 0.9194], ["O", 0.7553, 0.5699, 0.8609], ["N", 0.8687, 0.5522, 0.693], ["N", 0.948, 0.1929, 0.7201], ["Ga", 0.6943, 0.0544, 0.9406], ["Ga", 0.761, 0.1831, 0.7448], ["O", 0.1214, 0.0877, 0.9173], ["N", 0.2707, 0.2955, 0.7902], ["N", 0.3181, 0.4875, 0.6842], ["O", 0.916, 0.7984, 0.7954], ["Ga", 0.3497, 0.1618, 0.7019], ["N", 0.3976, 0.2557, 0.8499], ["Al", 0.7999, 0.0573, 0.7988], ["O", 0.0221, 0.538, 0.9593], ["O", 0.7378, 0.9228, 0.7727], ["Ga", 0.4846, 0.6603, 0.95], ["N", 0.1684, 0.3377, 0.6268], ["O", 0.4854, 0.4876, 0.6285], ["Ga", 0.3205, 0.363, 0.8595], ["O", 0.9621, 0.183, 0.9064], ["N", 0.6405, 0.0121, 0.7237], ["N", 0.2141, 0.2082, 0.7175], ["Al", 0.6151, 0.5302, 0.8851], ["Al", 0.2822, 0.9197, 0.8274], ["N", 0.0079, 0.5814, 0.7774], ["Ga", 0.1215, 0.307, 0.6964], ["O", 0.6385, 0.6481, 0.683], ["O", 0.9658, 0.9889, 0.962], ["O", 0.3182, 0.6316, 0.964], ["O", 0.2587, 0.5757, 0.7873], ["O", 0.5323, 0.7869, 0.8667], ["Ga", 0.5706, 0.8715, 0.7522], ["Ga", 0.0838, 0.6021, 0.8873], ["O", 0.4575, 0.8044, 0.689], ["Al", 0.3118, 0.2665, 0.7519], ["Ga", 0.9804, 0.9386, 0.8304], ["Al", 0.6608, 0.4936, 0.9472], ["Ga", 0.8927, 0.7454, 0.8825], ["O", 0.8611, 0.2171, 0.7785], ["Ga", 0.3335, 0.0025, 0.645], ["Al", 0.3602, 0.4969, 0.7963], ["Ga", 0.6738, 0.1668, 0.6401], ["O", 0.6681, 0.1875, 0.9225], ["O", 0.2327, 0.6346, 0.8614], ["N", 0.5135, 0.3345, 0.6829], ["O", 0.0128, 0.3852, 0.6775], ["O", 0.03, 0.515, 0.6236], ["Ga", 0.8557, 0.7143, 0.6959], ["Al", 0.3585, 0.6235, 0.8854], ["N", 0.1615, 0.9884, 0.818], ["Ga", 0.0136, 0.1588, 0.9425], ["O", 0.9545, 0.0808, 0.8139], ["Ga", 0.4753, 0.4702, 0.6991], ["Ga", 0.0002, 0.6899, 0.9422], ["Ga", 0.533, 0.9341, 0.8487], ["N", 0.3481, 0.0088, 0.6846], ["O", 0.6341, 0.3047, 0.6256], ["N", 0.8391, 0.1791, 0.6269], ["Ga", 0.8006, 0.1246, 0.6945], ["Ga", 0.5804, 0.5923, 0.7557], ["O", 0.203, 0.8339, 0.6252], ["N", 0.7436, 0.3597, 0.809], ["O", 0.5314, 0.0259, 0.9609], ["O", 0.1654, 0.5857, 0.7209], ["Al", 0.1538, 0.1697, 0.6386], ["N", 0.688, 0.4317, 0.7901], ["Ga", 0.5969, 0.3258, 0.756], ["Ga", 0.3157, 0.1812, 0.8155], ["O", 0.3986, 0.109, 0.9126], ["Ga", 0.6131, 0.1608, 0.8076], ["Ga", 0.7737, 0.4169, 0.8477], ["Al", 0.6344, 0.8092, 0.8963], ["Al", 0.3951, 0.0091, 0.7664], ["Al", 0.0932, 0.9174, 0.7829], ["O", 0.6347, 0.3356, 0.9624], ["O", 0.0345, 0.003, 0.7601], ["O", 0.8889, 0.8106, 0.6622], ["Al", 0.2146, 0.5829, 0.825], ["O", 0.6373, 0.2629, 0.8686], ["O", 0.5669, 0.7244, 0.7322], ["N", 0.9344, 0.9187, 0.8677], ["N", 0.0205, 0.7155, 0.9033], ["O", 0.8518, 0.157, 0.9619], ["N", 0.3182, 0.1625, 0.63], ["Al", 0.2088, 0.7057, 0.7758], ["O", 0.1431, 0.3292, 0.9601], ["O", 0.4058, 0.85, 0.7641], ["O", 0.3222, 0.6478, 0.6258], ["O", 0.713, 0.8295, 0.6257], ["N", 0.9156, 0.4227, 0.8761], ["O", 0.7719, 0.6609, 0.7515], ["N", 0.1195, 0.2514, 0.8612], ["Al", 0.2971, 0.6467, 0.6953], ["Ga", 0.4397, 0.1404, 0.8729], ["Ga", 0.7513, 0.3368, 0.8998], ["O", 0.0504, 0.4046, 0.8208], ["O", 0.1533, 0.8572, 0.9576], ["O", 0.7696, 0.5883, 0.6216], ["Ga", 0.626, 0.8074, 0.6966], ["O", 0.2056, 0.874, 0.7665], ["O", 0.176, 0.6627, 0.6721], ["Ga", 0.8472, 0.851, 0.7589], ["O", 0.4724, 0.7142, 0.9151], ["Ga", 0.853, 0.6029, 0.7797], ["N", 0.8237, 0.6644, 0.9576], ["O", 0.3562, 0.1484, 0.9616], ["Ga", 0.7068, 0.366, 0.693], ["O", 0.6464, 0.8114, 0.9651], ["O", 0.2333, 0.7531, 0.8141], ["O", 0.8811, 0.8722, 0.7178], ["O", 0.442, 0.5078, 0.8829], ["O", 0.519, 0.5158, 0.9604], ["O", 0.5305, 0.616, 0.7892], ["Ga", 0.1568, 0.4954, 0.9446], ["O", 0.7109, 0.7021, 0.9004], ["O", 0.4978, 0.0164, 0.6272], ["N", 0.679, 0.1845, 0.6791], ["Ga", 0.04, 0.3438, 0.8835], ["Ga", 0.9999, 0.3406, 0.6396], ["Ga", 0.0209, 0.067, 0.7238], ["N", 0.177, 0.508, 0.9061], ["Ga", 0.8789, 0.9695, 0.6497], ["O", 0.0154, 0.0236, 0.622], ["Al", 0.0321, 0.5445, 0.695], ["O", 0.6505, 0.4385, 0.9119], ["O", 0.7494, 0.9593, 0.6753], ["N", 0.4866, 0.4181, 0.7388], ["O", 0.4095, 0.0719, 0.8034], ["N", 0.3894, 0.9643, 0.8584], ["Al", 0.516, 0.168, 0.9432], ["Al", 0.0339, 0.0904, 0.8857], ["Ga", 0.4931, 0.3237, 0.643], ["Ga", 0.1011, 0.2653, 0.8202], ["Ga", 0.2303, 0.0265, 0.9342], ["Al", 0.1776, 0.6698, 0.6365], ["O", 0.0566, 0.1416, 0.6696], ["O", 0.3868, 0.1496, 0.7469], ["O", 0.318, 0.4915, 0.8323], ["O", 0.5912, 0.1404, 0.7683], ["Ga", 0.7183, 0.682, 0.6441], ["N", 0.6637, 0.0379, 0.8225], ["Ga", 0.9321, 0.4039, 0.7925], ["Ga", 0.8087, 0.8323, 0.9458], ["Ga", 0.3264, 0.4944, 0.6435], ["O", 0.7248, 0.3235, 0.7308]]}, "definitions": "The barrier for holes is the channel's valence edge less the insulator's, and that for electrons is the insulator's conduction edge less the channel's. By our own rule, the glass's valence edge passes over one filled level for every 20 anions, which in oxides usually puts it 0.2 to 0.7 eV under the highest, and with nitrogen can put it further. Its conduction edge passes over up to as many empty levels that are spread over fewer than ten atoms.", "run_times": ["r²SCAN and HSE06 on the channel's crystal (4 atoms): 11 s on 16 vCPUs (Intel Xeon).", "melt, quench and vibrations of the glass with PET-MAD, 6 runs (129 atoms): 3,050 to 4,004 s each on 4 vCPUs (AMD EPYC).", "r²SCAN relaxation of the glass in the DFT code, 6 runs (129 atoms): 147 to 541 s each on 16 vCPUs (AMD EPYC, Intel Xeon).", "levels of the glass in the DFT code, once with HSE06 and twice with dielectric-dependent PBE0, 6 runs (129 atoms): 323 to 1,130 s each on 16 vCPUs (AMD EPYC, Intel Xeon).", "melt and quench of the insulator on the channel with PET-MAD, 10 runs (314 atoms): 800 to 1,915 s each on 16 vCPUs (AMD EPYC, Intel Xeon).", "r²SCAN relaxation of the stack in the DFT code, 10 runs (404 atoms): 433 to 1,512 s each on 16 vCPUs (Intel Xeon)."]}